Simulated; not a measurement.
{"formula": "Mg3WO6", "space_group": "R-3", "property": "point defect", "of": {"defect": "Cl on O's site", "site": ["O", "18f", 0.0248, 0.1979, 0.3974]}, "method": {"name": "r²SCAN supercell at one k-point, searched from several starting structures in PBEsol, relaxed in VASP, given its energies by single points in our DFT code, corrected for its size, and set against HSE06's band edges", "program": "VASP 6.6.1 for the supercells' structures, with our DFT code for their energies, our DFT code for the band edges and the permittivity, and pydefect 0.10.1 for the correction", "known_error": "Twenty donors' levels were 0.15 eV from measured ones on average, but the seven deeper than 0.1 eV were 0.4 off and the worst 1.4; formation energies were 0.5 eV off for Schottky and Frenkel pairs, nearly all in halides, and a like calculation of neutral oxygen vacancies was 0.8 eV off. All those tests but the oxygen vacancies' had VASP's energies for the supercells, and not our DFT code's. The cells weren't relaxed again in our DFT code, which would usually change the energies only slightly. A capture's relaxation and emission peak are more sensitive to that."}, "notes": ["Charges from +1 to −1 were calculated, in a supercell of 80 atoms whose images lie 10.2 Å apart. There, at one mean-value k-point, away from Γ, VASP relaxed eleven defect structures with PBEsol, and then, with r²SCAN, the best at each charge that the defect held. A relaxation stops, often at its first step in the second functional, once it is predicted to gain under 4 meV more in the first or 8 meV in the second, and that gain is counted. One that runs out of steps may have up to 50 meV left. The size correction (after Kumagai and Oba) uses a static permittivity of 15 to 22 by axis. Of two sites it is on the one that is lowest at a charge of +1, by 0.61 eV in PBEsol. Its other charges were started only there, and on another site its levels may differ.", "Only the nearest neighbours are listed, so longer bonds may be left out. In such a compound of W, HSE06's gap may be too wide as well as too narrow, and the levels' depths err with it. The edges' error also passes into the formation energies of charged states, and of those with a shallow or localised carrier.", "The remaining notes are on the crystal's structure and ground state.", "In a wide-gap oxide of Ti, V, Nb, Ta, Mo or W, the gap in r²SCAN is typically 0 to 15% below the measured edge of absorption, by our tests.", "With spin–orbit coupling a gap in r²SCAN is usually too narrow, so it needn't be nearer the real one than the gap without."], "caution": "Some of these results are doubtful; see the notes after them.", "values": {"host_band_gap_eV": 4.81, "stable_charges": [1, 0], "further_charges_may_be_stable": true, "transition_levels": [{"charges": "+1/0", "above_valence_band_eV": 3.67, "below_conduction_band_eV": 1.13, "kind": "electron localised at the defect"}], "formation_energy_with_fermi_level_at_valence_band_top_eV": {"+1": -1.87, "0": 1.8}, "formation_energy_with_fermi_level_in_mid_gap_eV": 0.53, "growth_for_these_energies": {"favours_the_defect": "most", "chemical_potentials_from_elements_at_0_K_eV": {"Cl": -1.94, "O": -3.33}, "in_equilibrium_with": ["the phases into which the crystal would decompose, in its place", "elemental W", "solid MgO from the Materials Project", "solid MgWO₄ from the Materials Project", "solid MgCl₂ from the Materials Project"]}, "unpaired_electrons": {"+1": 0, "0": 1}, "capture_of_a_carrier": {"charge_before": 0, "captures": "hole", "zero_phonon_line_eV": 3.68, "relaxation_energy_eV": 1.03, "mean_phonon_energy_meV": 77, "huang_rhys_factor": 13.4, "classical_barrier_to_nonradiative_capture_eV": 1.69, "emission_peak_if_radiative_eV": 2.64, "emission_width_at_300_K_eV": 0.7}}, "structure": {"cell": {"a": 8.619, "c": 10.155}, "sites": [["Mg", "18f", 0.0423, 0.2698, 0.2075], ["W", "3a", 0, 0, 0], ["W", "3b", 0, 0, 0.5], ["O", "18f", 0.0211, 0.1862, 0.8859], ["O", "18f", 0.0248, 0.1979, 0.3974]], "relaxed_in": "r²SCAN", "starting_structure": "a calculated one from the Alexandria database"}, "ground_state": {"method": "r²SCAN", "program": "our DFT code", "energy_above_hull_meV_per_atom": 33, "magnetic_order": "none"}, "notes_on_the_results": {"notes": ["Aligned by the mean electrostatic potential, HSE06's valence-band top lies 0.76 eV below r²SCAN's, and its conduction-band bottom 0.40 eV above r²SCAN's, whose gap is 3.65 eV with the supercell's settings. These values leave out spin–orbit coupling, which narrows the ground state's gap by 0.10 eV. Unless it is said below, a deep level stays put while those edges move, so its depth changes by that edge's shift.", "The formation energies and levels are from single points in our DFT code with r²SCAN, at the same k-point, on the structures that VASP relaxed: the perfect cell's and the defect's at a charge of +1, and also as the trapped electron distorts it. The elements' energies are our DFT code's too, as the chemical potentials are. The structures, the spins, the orbitals that decide which states count and the relaxation that follows a capture are VASP's. So are r²SCAN's own gap and band edges above, and the energy by which the perfect crystal traps a carrier, which therefore compares only roughly with the energies here.", "At the level (+1/0) the electron is localised on a single W (one with 1 Cl and 5 O neighbours). Its energy is taken from the orbital that it fills, in the distorted cell with that orbital empty, since r²SCAN would spread it out, and moves with the conduction-band bottom from r²SCAN to HSE06. It isn't known whether the defect can turn negative, since no starting structure put a second electron into the first one's distortion.", "At a charge of +1, it has 3 Mg at 2.31 to 2.51 Å, 1 W at 2.47 Å and 3 O at 2.76 to 2.80 Å, where O had 1 W at 1.92 Å, 3 Mg at 2.01 to 2.22 Å and 3 O at 2.63 to 2.94 Å, and lies 0.3 Å off the site. At a charge of 0 the defect has the localised electron. 72% of its orbital is on one W. The W's 5 bonds to O, of 1.80 to 1.92 Å, lengthen by 0.06 Å, and its bond to Cl, of 2.47 Å, hardly changes.", "These energies put the crystal 33 meV per atom above its competing phases of other formulas, so it is taken as level with them, which narrows the chemical potentials' range or fixes them.", "At a charge of 0 the defect can capture a hole from the valence-band top, which frees 3.68 eV. The atoms then move, by 1.6 amu^½ Å in mass-weighted distance, and give 1.03 eV to phonons, so the emission peaks at 2.64 eV. Of that relaxation, 0.41 eV is the correction for the cell's size, mostly for the ions' polarisation beyond it. The motion and its forces are only those within the cell. By the forces that set off that motion, the phonons' mean energy is 77 meV, and so the Huang–Rhys factor is 13. That makes the band 0.66 eV wide at half its height in the cold, and 0.70 eV at 300 K. The two states' parabolas cross 1.7 eV up, which is the classical barrier to capture without light. Any error in HSE06's gap passes into these energies. Stiff modes rule the phonons' mean energy, so the Huang–Rhys factor is a lower bound. The hole is taken from its band's edge, though by this method it first traps itself in this crystal, by 1.02 eV, which would lower the zero-phonon line by as much. In our tests in GaN, this method's emission peaks were 0.15 to 0.9 eV too low.", "At a charge of −1 the extra electrons spread widely from each of the search's usual starting structures that settled in PBEsol, whose conduction band lies too low. A DX centre isn't ruled out.", "By this method an electron also traps itself in the perfect crystal, by 0.83 eV, so no more than the rest of its depth binds it to the defect.", "Cl₂ and O₂ are taken as no richer than at 1000 K and 1 bar, and all else is at 0 K. With the Fermi level less than 1.87 eV above the valence-band top its energy is below zero, so it would form until it had pushed the Fermi level back. The supercell's shape and volume were held, and the strain around this Cl reaches its images, so the formation energies may be too high or too low."]}, "run_times": {"this_property": ["Our DFT code, r²SCAN single point (20 atoms, 54 k-points): 12 s on 4 vCPUs (AMD EPYC).", "Our DFT code, HSE06 single point with band energies (20 atoms, 3×3×3 k-mesh, bands at 5 k-points): 60 s on 16 vCPUs (AMD EPYC).", "Our DFT code, r²SCAN single point with band energies (20 atoms, 108 k-points, bands at 4 k-points): 12 s on 4 vCPUs (AMD EPYC).", "Our DFT code, r²SCAN DFPT Γ-point phonons, permittivity and Born charges with their ground state (20 atoms, 54 k-points, further k-points of its own for the field's response): 34 s on 16 vCPUs (AMD EPYC).", "pydefect, finite-size charge corrections, 14 runs: 2 to 4 s each on 4 vCPUs, summing to 33 s.", "Our DFT code, r²SCAN single point, 3 runs (80 atoms, 1 k-point): from 37 s to 45 s (both of those: charged cell) on 4 vCPUs (Intel Xeon), summing to 2.0 min.", "Our DFT code, r²SCAN single point with band energies (20 atoms, 108 k-points, bands at 14 k-points): 25 s on 4 vCPUs (Intel Xeon).", "Its runs, timed or not, include those on the perfect crystal, and any on an element, but not those behind its hull of competing phases."]}}